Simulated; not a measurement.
{"formula": "DyAsO4", "space_group": "I4_1/amd", "property": "relaxed structure and formation energy", "method": {"name": "r²SCAN", "program": "our DFT code", "known_error": "On compounds of trivalent lanthanides with 4f in the core in our tests, it missed measured volumes by 1.5% and five formation enthalpies by 0.1 eV per atom on average. Its competing phases and elements may have used one too. Put on one zero, their energies agreed within 0.13 meV per atom in nine of ten, but about one magnetic run in fifty ended in another state."}, "notes": ["A learned potential took the relaxation's first steps, and DFT finished it. No distortion of lower symmetry was looked for, except any that an order of spins or orbitals brings, so the crystal may be unstable against one.", "The hull is built from a list of measured and predicted phases of these elements, in the same method. Most of those were relaxed by a learned potential and then loosely by DFT, which in a few left the potential's cell as it was.", "Dy is calculated as trivalent, with its 4f electrons held in the core, so their moment and levels are left out. Its PAW file is pslibrary's, regenerated with an added f projector that was set by agreement with VASP.", "Holding 4f in the core leaves false steps in formation energy from one lanthanide to the next. In our tests against measurement, and relative to La₂O₃, the sesquioxides in plain r²SCAN are bound too weakly by 0.4 eV for each Pr, 0.25 for Nd and 0.1 for Sm, and too strongly by up to 0.1 for Tb to Er and 0.2 for Tm. Gd's and Lu's, with 4f in the valence, are 0.15 and 0.2 too weak on that scale. The steps are smaller in alloys. The energy above the hull mostly cancels these steps. A frozen 4f shell overstates the lanthanides' contraction. In our r²SCAN tests against measured cells, insulators' volumes were typically 2% too large with Pr or Nd and 1 to 2% too small with Dy to Tm, against 0.5% too large with Y, La or Lu.", "The gap in r²SCAN is usually too narrow, but the 4f levels that are left out, above all Pr's and Tb's, can really lie inside a wide gap, and make the real one narrower still."], "values": {"formation_energy_eV_per_atom": -2.645, "energy_above_hull_meV_per_atom": 0, "band_gap_eV": 4.83, "gap_is_direct": true, "least_direct_gap_eV": 4.83, "density_g_per_cm3": 6.39, "volume_Å3_per_atom": 13.05, "magnetic_order_without_4f_moments": "none", "dimensions_of_bonding": 3, "is_polar": false, "nearest_neighbours_Å": {"As–O": 1.69, "Dy–O": 2.3}, "neighbours": {"Dy": "8 O (4 at 2.30 and 4 at 2.41 Å)", "As": "4 O at 1.69 Å [AsO₄ tetrahedron, angles 99 to 115°]", "O": "1 As at 1.69 Å and 2 Dy at 2.30 and 2.41 Å"}, "shortest_distances_of_other_pairs_Å": {"Dy–Dy": 3.86}, "lowest_mixture_of_other_formulas": [{"formula": "DyAs3O9", "space_group": "Cc", "share_of_atoms": 0.722, "formation_energy_eV_per_atom": -1.822, "structure_is_by_analogy": true}, {"formula": "Dy2O3", "space_group": "Ia-3", "share_of_atoms": 0.278, "formation_energy_eV_per_atom": -3.911, "structure_is_from": "the Materials Project"}], "energy_above_that_mixture_meV_per_atom": -243}, "measured": ["Measured at an unlisted temperature: a = 7.063 Å and c = 6.304 Å (Long and Stager, Canadian Journal of Physics 55, 1633, 1977; COD 1530308). The relaxed volume is 0.4% smaller. In the measured cell, the relaxed fractional coordinates put every atom within 0.01 Å of its measured place.", "The measured highest Raman-active phonon that isn't an LO mode is 893 cm⁻¹, the highest Raman-active mode, at room temperature, by Raman scattering, on a single crystal (Barros de Oliveira, thesis, 2012).", "Measured: volume 13.10 Å³/atom (diffraction)."], "structure": {"origin_choice": 2, "cell": {"a": 7.058, "c": 6.285}, "sites": [["Dy", "4a", 0, 0.75, 0.125], ["As", "4b", 0, 0.25, 0.375], ["O", "16h", 0, 0.0684, 0.2005]], "relaxed_in": "r²SCAN", "before_relaxation": {"source": "a measured one from the Crystallography Open Database", "space_group": "I4_1/amd", "origin_choice": 2, "cell": {"a": 7.063, "c": 6.304}, "sites": [["Dy", "4a", 0, 0.75, 0.125], ["As", "4b", 0, 0.25, 0.375], ["O", "16h", 0, 0.069, 0.202]]}}, "notes_on_the_results": {"notes": ["Through its 8 O, Dy shares edges with 4 Dy and 2 As, and corners with 4 As. Through its 4 O, As shares edges with 2 Dy, and corners with 4 Dy.", "The formation energy is relative to hcp Dy (taken without spin, though weak 5d moments would lower that metal by about 20 meV per atom in r²SCAN with 4f frozen), black As (not its usual form) and O₂ molecules.", "Another structure of this formula, one built by analogy with a form of NdAsO₄, in space group I4_1/a, lies 7 meV per atom above the crystal.", "The relaxed crystal is itself among the listed phases, one from the Materials Project, and the Materials Project or the COD lists a sample in its space group.", "No moments survive from a start with parallel spins.", "The band gap is direct, at Γ."]}, "run_times": {"relaxation_and_ground_state": ["Our DFT code, r²SCAN single point, 2 runs (12 atoms): 8 s (4×4×4 k-mesh, spin-polarised) and 9 s (256 k-points) on 4 vCPUs (AMD EPYC).", "Our DFT code, r²SCAN relaxation (12 atoms, 4×4×4 k-mesh, 7 steps): 8 s on 4 vCPUs (AMD EPYC).", "Our DFT code, r²SCAN single point with band energies, 3 runs (12 atoms, 4×4×4 k-mesh): from 5 s (bands at 9 k-points) to 8 s (bands at 60 k-points) on 4 vCPUs (AMD EPYC), summing to 20 s.", "Together these used 3.0 vCPU-minutes."]}}